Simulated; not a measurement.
{"formula": "Cu2ZnSiSe4", "space_group": "I-42m", "property": "electric field gradients and quadrupole couplings", "method": {"name": "r²SCAN", "program": "dft", "known_error": "In our tests on 74 crystals, 83 quadrupole couplings of various elements lay typically 10% from the measured ones, and within 25% four times in five, though small ones can be far off."}, "notes": ["The gradients are for atoms at rest. Vzz is the tensor's principal value of largest size. A coupling is the size of eQVzz/h, for the isotope's tabulated quadrupole moment Q (Stone, IAEA, INDC(NDS)-0833, 2021).", "The remaining notes are on the crystal's structure and ground state.", "r²SCAN puts Cu's and Ag's filled d levels too high, so such a compound's gap is typically 0.6 to 1.1 eV too narrow, and can close."], "structure": {"cell": {"a": 5.521, "c": 11.083}, "sites": [["Cu", "4d", 0, 0.5, 0.25], ["Zn", "2a", 0, 0, 0], ["Si", "2b", 0, 0, 0.5], ["Se", "8i", 0.2367, 0.2367, 0.3748]], "relaxed_in": "r²SCAN", "starting_structure": "a calculated one from the Materials Project"}, "values": {"sites": {"Cu": {"Vzz_1e21_V_per_m2": -1.57, "asymmetry": 0.0, "Vzz_axis": "along c", "isotope": "63Cu", "quadrupole_coupling_size_MHz": 8.34, "highest_NQR_line_MHz": 4.17}, "Zn": {"Vzz_1e21_V_per_m2": 2.58, "asymmetry": 0.0, "isotope": "67Zn", "quadrupole_coupling_size_MHz": 7.6, "highest_NQR_line_MHz": 2.28}, "Si": {"Vzz_1e21_V_per_m2": 0.171, "asymmetry": 0.0}, "Se": {"Vzz_1e21_V_per_m2": 24.2, "asymmetry": 0.47}}}, "ground_state": {"method": "r²SCAN", "program": "dft", "energy_above_hull_meV_per_atom": 6, "magnetic_order": "none"}, "notes_on_the_results": {"notes": ["By Löwdin's projections, Cu's d orbitals hold 9.84 electrons, and dxy + dx²−y² − (dxz + dyz)/2 − dz² is −0.01, with z along the axis of Vzz. These counts move charge from anions to cations, so they compare only between sites with like neighbours, and to about 0.03 electron. A positive imbalance makes Vzz more positive, but uneven p orbitals, which aren't counted, often outweigh it.", "The remaining notes are on the crystal's structure and ground state.", "Another structure of this formula, one from the Materials Project in space group I-4, lies 6 meV per atom below the crystal."]}, "run_times": {"this_property": ["r²SCAN single point with electric field gradients (8 atoms, 245 k-points): 10 s on 4 vCPUs (AMD EPYC).", "r²SCAN single point (8 atoms, 245 k-points): 16 s on 4 vCPUs (AMD EPYC).", "Together these used 1.7 vCPU-minutes."]}}